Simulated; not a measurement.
{"formula": "Ta2O3(TeO3)2", "space_group": "P2_1/c", "property": "refractive index and optical absorption", "method": {"name": "r²SCAN by independent particles, moved to HSE06's gap, without excitons, local fields, phonons or spin–orbit coupling", "program": "dft", "known_error": "In our tests on 54 crystals with direct gaps over 1.2 eV, it missed the refractive index measured below the gap by 3% on average, while Abbe numbers were about a quarter too high, and absorption near the edge was often only half the measured."}, "notes": ["If p, d or f levels of Te form a band edge, spin–orbit coupling mixes them, which can brighten a weak or forbidden transition, though not one that parity forbids.", "The onsets share the error of HSE06's gap. In our tests on 35 oxides of early transition metals to which it gave over 4 eV, HSE06's gap was always wider than the measured one, mostly an edge of absorption, by 1.0 eV on average.", "Coordinates of k are in the reciprocal axes of the conventional cell.", "The remaining notes are on the crystal's structure and ground state.", "In a wide-gap oxide of Ti, V, Nb, Ta, Mo or W, the gap in r²SCAN is typically 0 to 15% below the measured edge of absorption, by our tests."], "caution": "Some of these results are doubtful; see the notes after them.", "values": {"refractive_index_at_long_wavelengths": 2.05, "electronic_permittivity": 4.21, "refractive_index_at_589_nm": 2.11, "refractive_index_at_589_nm_by_polarisation": {"perpendicular to the bc plane": 2.1, "along b": 2.1, "along c": 2.12}, "birefringence_at_long_wavelengths": 0.024, "birefringence_at_589_nm": 0.025, "abbe_number": 26, "onset_of_direct_absorption_at_1_per_μm_eV": 4.8, "onset_above_band_gap_eV": 0.1, "onset_of_direct_absorption_at_10_per_μm_eV": 4.99, "direct_absorption_at_589_nm_per_μm": 0, "efficiency_of_an_ideal_solar_cell_0.5_μm_thick_by_direct_absorption_percent": 0.0}, "structure": {"cell": {"a": 7.155, "b": 7.557, "c": 14.731, "beta": 102.78}, "sites": [["Ta", "4e", 0.0538, 0.2011, 0.9329], ["Ta", "4e", 0.3671, 0.0042, 0.5986], ["Te", "4e", 0.1292, 0.6367, 0.8162], ["Te", "4e", 0.461, 0.064, 0.8338], ["O", "2a", 0, 0, 0], ["O", "2d", 0.5, 0, 0.5], ["O", "4e", 0.0946, 0.5923, 0.6886], ["O", "4e", 0.1142, 0.0977, 0.3531], ["O", "4e", 0.1751, 0.6705, 0.0526], ["O", "4e", 0.2076, 0.196, 0.5439], ["O", "4e", 0.2771, 0.0487, 0.7202], ["O", "4e", 0.2845, 0.065, 0.9104], ["O", "4e", 0.3986, 0.657, 0.8327], ["O", "4e", 0.4803, 0.1914, 0.3284]], "relaxed_in": "r²SCAN", "starting_structure": "a measured one from the Crystallography Open Database"}, "ground_state": {"method": "r²SCAN", "program": "dft", "energy_above_hull_meV_per_atom": 0, "magnetic_order": "none"}, "notes_on_the_results": {"notes": ["Every transition is moved up by 0.96 eV, which makes the least direct gap 4.74 eV, as in HSE06. The band gap in HSE06 is 4.70 eV, and without phonons nothing is absorbed between the two.", "The transition across r²SCAN's least direct gap, at a point near k = (0.5, 0.41, 0), is forbidden or nearly so: its Kane energy 2|p|²/m is under 0.01 eV. The first transition at that point whose mean Kane energy is 1 eV or more lies 0.30 eV higher.", "The polarisations' onsets lie close together: their spread, from where one reaches 1 per μm to where all do, is 0.08 eV.", "Up to 12 eV, the mean ε₂, smoothed, has a peak of 6.8 at 6.7 eV.", "Spin–orbit coupling, which is left out, narrows the least direct gap by 0.09 eV, and may move the onsets by as much."]}, "run_times": {"this_property": ["HSE06 single point with band energies (52 atoms, 8 k-points, bands at 5 k-points): 74 s on 32 vCPUs (AMD EPYC).", "r²SCAN single point with independent-particle optics, 2 runs (52 atoms, 24 k-points): 40 s (1 k-point for the optics, 132 empty bands) and 15 min (202 empty bands) on 16 vCPUs (AMD EPYC).", "Together these used 4.8 vCPU-hours."]}}